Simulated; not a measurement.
{"formula": "Sr2YUO6", "space_group": "P2_1/c", "property": "magnetic ground state among collinear orders", "method": {"name": "r²SCAN+U (U = 1 eV on uranium)", "program": "dft", "known_error": "On oxides and halides of Ce and uranium we have tested it on only two measured magnets, which are too few to give its error."}, "notes": ["The moments are spins alone, and a site's is that within a sphere whose radius is about 0.4 of its atom's shortest bond.", "The values with spin–orbit coupling rest on a further run, with no atom moved and the spins started along c. All the others leave it out. A small change in an actinide's spin doesn't show that the coupling matters little.", "The moments on uranium are the spins alone, without the orbital moment, which opposes the spin and is usually as large or larger. The real moments on uranium, and their order, may be quite different, or they may vanish.", "In our tests on UO₂, CeO₂ and CeF₃, the gap in r²SCAN+U was about 1 to 3 eV too narrow (against the measured gaps in Chen and Kaltsoyannis, J. Phys. Chem. C 126, 11426, 2022; Lukens et al., Chemical Science, 2023; and Itoh et al., Journal of Luminescence, 2009).", "With spin–orbit coupling a gap in r²SCAN+U is usually too narrow, so it needn't be nearer the real one than the gap without."], "caution": "Some of these results are doubtful; see the notes after them.", "values": {"magnetic_order": "ferromagnetic", "kind_of_order_is_decided_in_this_method": false, "net_moment_μB_per_formula_unit": 1.0, "magnetisation_T": 0.076, "site_moments_μB": {"U": 0.9}, "with_spin_orbit": {"sizes_of_spin_moments_μB": {"U": 0.84}, "net_spin_moment_μB_per_formula_unit": 0.95}, "without_it_on_the_same_k_points": {"sizes_of_spin_moments_μB": {"U": 0.9}, "net_spin_moment_μB_per_formula_unit": 1.0}, "list_of_orders": [{"order": "spins opposed in all of the U–U pairs at 5.95 Å, half at 6.01 Å and none at 6.08 Å", "energy_meV_per_magnetic_atom": -0.2}, {"order": "spins opposed in none of the U–U pairs at 5.95 Å, half at 6.01 Å and all at 6.08 Å", "energy_meV_per_magnetic_atom": -0.1}, {"order": "spins opposed in none of the U–U pairs at 5.95 Å, half at 6.01 Å and none at 6.08 Å", "energy_meV_per_magnetic_atom": 0.0}, {"order": "parallel spins", "energy_meV_per_magnetic_atom": 0}]}, "structure": {"cell": {"a": 5.951, "b": 6.084, "c": 10.366, "beta": 125.07}, "sites": [["Sr", "4e", 0.2609, 0.0444, 0.7493], ["Y", "2a", 0, 0, 0], ["U", "2d", 0.5, 0, 0.5], ["O", "4e", 0.1564, 0.038, 0.2564], ["O", "4e", 0.2606, 0.6978, 0.0511], ["O", "4e", 0.3589, 0.2106, 0.0557]], "relaxed_in": "r²SCAN+U (U = 1 eV on uranium)", "starting_structure": "a calculated one from the Alexandria database"}, "ground_state": {"method": "r²SCAN+U", "program": "dft", "energy_above_hull_meV_per_atom": 0}, "notes_on_the_results": {"notes": ["By their coarse meshes of k-points, the list's energies can be several meV off.", "The lowest orders that were compared lie within 1 meV per magnetic atom of each other, so in this method the crystal would order only below about 10 K, if at all, unless other pairs of spins couple more strongly.", "The magnetic order is undecided, since the lowest states are too close to rank with confidence. One of them has opposed spins and no net moment, and the values are for another.", "No state is clearly lower than this one, of those found from nine collinear starts. The list's distances and energies, per U, are from rougher runs with fewer k-points, on the structure relaxed from parallel spins. With the full k-points, and relaxed only where that promised a gain, the best other state lies 0.2 meV per U lower. That is so slight that parallel spins are shown by convention. The gap depends on the order: in r²SCAN+U and on the same k-points, another state, with opposed spins and no net moment, has a gap that is 0.12 eV wider. The list leaves out further states, from +0.1 up.", "The electrons with a U may settle in several states, and this is the lowest that a search found in this cell."]}}